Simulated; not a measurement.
{"formula": "ScPtSi", "space_group": "P-62m", "property": "relaxed structure and formation energy", "method": {"name": "r²SCAN", "program": "dft", "known_error": "On alloys and other crystals with few anions or none in our tests, it missed measured formation enthalpies by 0.05 eV per atom and volumes by 1.5% on average. Its competing phases and elements may have used any of our builds. Put on one zero, their energies agreed within 0.13 meV per atom in nine of ten, but about one magnetic run in fifty ended in another state."}, "notes": ["A learned potential took the relaxation's first steps, and DFT finished it. No distortion of lower symmetry was looked for, except any that an order of spins or orbitals brings, so the crystal may be unstable against one.", "The values with spin–orbit coupling rest on a further run, with no atom moved. All the others leave it out.", "The hull is built from a list of measured and predicted phases of these elements, in the same method. Most of those were relaxed by a learned potential and then loosely by DFT, which in a few left the potential's cell as it was.", "In our tests the cohesive energies of 22 transition metals missed by 0.4 eV per atom on average, and a compound carries its elements' errors in proportion.", "The states at the Fermi level are averaged over about 0.1 eV.", "A label such as Si1 counts that element's sites, in the structure's order.", "The formation energy is relative to hcp Sc (ferromagnetic in r²SCAN, unlike the real metal; the moments lower that metal by about 40 meV per Sc atom), fcc Pt and diamond Si."], "values": {"formation_energy_eV_per_atom": -1.218, "energy_above_hull_meV_per_atom": 54, "cohesive_energy_eV_per_atom": 6.01, "band_gap_eV": 0.0, "states_at_fermi_level_per_eV_per_atom": 0.39, "unenhanced_sommerfeld_coefficient_mJ_per_K2_per_mol_of_atoms": 0.92, "density_g_per_cm3": 9.16, "volume_Å3_per_atom": 16.2, "magnetic_order": "none", "formation_energy_with_spin_orbit_eV_per_atom": -1.21, "band_gap_with_spin_orbit_eV": 0.0, "states_at_fermi_level_with_spin_orbit_per_eV_per_atom": 0.39, "dimensions_of_bonding": 3, "is_polar": false, "nearest_neighbours_Å": {"Pt–Si": 2.47, "Sc–Si": 2.78}, "neighbours": {"Sc": "5 Si at 2.78 Å, 6 Pt (2 at 2.88 and 4 at 3.14 Å) and 4 Sc at 3.34 Å", "Pt": "4 Si (2 at 2.47 and 2 at 2.58 Å), 2 Pt at 2.83 Å and 6 Sc (2 at 2.88 and 4 at 3.14 Å)", "Si1": "6 Pt at 2.58 Å and 3 Sc at 2.78 Å", "Si2": "3 Pt at 2.47 Å and 6 Sc at 2.78 Å"}, "shortest_distances_of_other_pairs_Å": {"Si–Si": 3.75}, "lowest_mixture_of_other_formulas": [{"formula": "Sc3Pt2Si3", "space_group": "Cmcm", "share_of_atoms": 0.533, "formation_energy_eV_per_atom": -1.164, "structure_is_by_analogy": true}, {"formula": "Sc2Pt3Si2", "space_group": "Pbam", "share_of_atoms": 0.467, "formation_energy_eV_per_atom": -1.274, "structure_is_from": "the Materials Project"}], "energy_above_that_mixture_meV_per_atom": -2}, "structure": {"cell": {"a": 6.489, "c": 3.997}, "sites": [["Sc", "3f", 0.428, 0, 0], ["Pt", "3g", 0.7484, 0, 0.5], ["Si", "1a", 0, 0, 0], ["Si", "2d", "1/3", "2/3", 0.5]], "relaxed_in": "r²SCAN", "before_relaxation": {"source": "a calculated one from the Alexandria database", "space_group": "P-62m", "cell": {"a": 6.535, "c": 3.991}, "sites": [["Sc", "3f", 0.4266, 0, 0], ["Pt", "3g", 0.7478, 0, 0.5], ["Si", "1a", 0, 0, 0], ["Si", "2d", "1/3", "2/3", 0.5]]}}, "notes_on_the_results": {"notes": ["The crystal lies 54 meV per atom above another structure of this formula, one from the Materials Project in space group Pnma. That structure has a formation energy of −1.272 eV per atom and 16.6 Å³ per atom, and is listed with 12 atoms in its primitive cell. On its own mesh of k-points, that structure's gap is zero in r²SCAN. The Materials Project or the COD lists a sample in that space group.", "No lower state came from starting with parallel or opposed spins."]}, "run_times": {"relaxation_and_ground_state": ["The learned potential PET-MAD, first guess at the structure, which DFT may not use (9 atoms): 13 s on 4 vCPUs (AMD EPYC).", "r²SCAN single point, 8 runs (9 atoms): from 7 s (324 k-points, light settings) to 24 s (324 k-points, spin-polarised, light settings) on 4 vCPUs, summing to 2.1 min.", "r²SCAN single point, 4 runs (18 atoms, spin-polarised, light settings): from 20 s to 43 s (both of those: 180 k-points) on 16 vCPUs (Intel Xeon), summing to 1.8 min.", "r²SCAN relaxation (9 atoms, 360 k-points, 5 steps): 18 s on 4 vCPUs (AMD EPYC).", "r²SCAN relaxation (9 atoms, 768 k-points, 4 steps): 10 s on 16 vCPUs (Intel Xeon).", "r²SCAN single point with band energies (9 atoms, 360 k-points, bands at 144 k-points): 15 s on 4 vCPUs (AMD EPYC).", "r²SCAN single point with density of states (9 atoms, 200 k-points, 1,600-point k-mesh for the density of states): 10 s on 4 vCPUs (AMD EPYC).", "r²SCAN+SOC single point with density of states (9 atoms, 200 k-points, 1,600-point k-mesh for the density of states): 13 s on 16 vCPUs (AMD EPYC).", "Together these used 47 vCPU-minutes."]}}